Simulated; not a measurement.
{"series": "As in place of Ge at the dislocations of Ge", "what_changes": "the dislocation", "about": "These values are gathered from the members' own records, and the series may have further members that aren't given here. A pair of members is compared in the methods that have both. The methods disagree on it if two put it in opposite orders, each by more than any stated margin, and it's otherwise too close to tell if one is within that margin. Signs are counted likewise. A percentage is null where the mean size is within the margin. Agreement between methods doesn't show that they're right.", "quantities": [{"quantity": "the binding energy at the best place found, with the Fermi level at mid-gap unless a note says otherwise, in eV (positive for attraction)", "methods_and_checks": ["Plane-wave PAW DFT, on periodic arrays of dislocations 1 to 4 nm apart. r²SCAN relaxed the structures, and the other methods are single points. This kind of calculation missed its small check against measurements. In Si, r²SCAN binds neutral O 44% and neutral B 90% more strongly than measured, and neutral Au 53% more weakly, though measurements average over sites. A weaker check of sites, mostly against images of nitride alloys, passed with 9 of 10: in eight cases in GaN, AlN and diamond (four from one experiment) r²SCAN puts the solute on the observed side of the core, as its size alone would, and in GaN it picks the dislocation that gathers more Al, but not the one that gathers more Mg. Binding energies in other hosts, and the charge levels, are unchecked."], "members": [{"member": "30° Shockley partial", "note": "Its charge is +1 at the core and +1 in the perfect crystal. Its record lists doubts.", "r²SCAN": 0.17, "HSE06": 0.18, "dielectric-dependent r²SCAN hybrid": 0.17}, {"member": "90° Shockley partial (double period)", "note": "Its charge is +1 at the core and +1 in the perfect crystal. Its record lists doubts.", "r²SCAN": 0.22, "HSE06": 0.23, "dielectric-dependent r²SCAN hybrid": 0.22}, {"member": "90° Shockley partial (single period)", "note": "Its charge is −1 at the core and +1 in the perfect crystal. Its record lists doubts.", "r²SCAN": 0.49, "HSE06": 0.46, "dielectric-dependent r²SCAN hybrid": 0.47}, {"member": "Lomer edge dislocation", "note": "Its charge is +1 at the core and +1 in the perfect crystal. Its Fermi level is 12% of the way up the gap. In r²SCAN the clean cell would itself take up charge at that Fermi level, so the neutral line isn't the true reference there. Its record lists other doubts.", "r²SCAN": 0.44, "HSE06": 0.47, "dielectric-dependent r²SCAN hybrid": 0.45}, {"member": "perfect screw dislocation (glide set)", "note": "Its charge is 0 at the core and +1 in the perfect crystal. Its Fermi level is 48% of the way up the gap. In r²SCAN the clean cell would itself take up charge at that Fermi level, so the neutral line isn't the true reference there. Its record lists other doubts.", "r²SCAN": 0.23, "HSE06": 0.18, "dielectric-dependent r²SCAN hybrid": 0.23}], "agreement": {"margin": 0.03, "all methods": {"on_each_member's_sign": {"agree": 5, "disagree": 0}, "on_each_pair's_order": {"agree": 7, "disagree": 0, "too_close_to_tell": 3}}, "HSE06 against r²SCAN": {"on_each_member's_sign": {"agree": 5, "disagree": 0}, "on_each_pair's_order": {"agree": 7, "disagree": 0, "too_close_to_tell": 3}, "mean_difference": -0.006, "mean_absolute_difference_as_percent_of_the_mean_size": 8.4, "mean_absolute_difference_in_changes_between_members_as_percent_of_their_mean_size": 23.3}, "dielectric-dependent r²SCAN hybrid against r²SCAN": {"on_each_member's_sign": {"agree": 5, "disagree": 0}, "on_each_pair's_order": {"agree": 8, "disagree": 0, "too_close_to_tell": 2}, "mean_difference": -0.002, "mean_absolute_difference_as_percent_of_the_mean_size": 1.9, "mean_absolute_difference_in_changes_between_members_as_percent_of_their_mean_size": 7.0}}}]}